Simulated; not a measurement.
{"formula": "AgAl11O17", "space_group": "Ama2", "property": "band gap under pressure", "method": {"name": "r²SCAN, from cells of slightly less and more volume with the shape and atoms relaxed, at 0 K", "program": "dft", "known_error": "In our tests of r²SCAN on nine mostly stiff crystals without moments, the gap's dE/d ln V was on average 1.0 eV from the measured one and its dE/dP 7 meV per GPa, though a soft crystal's error per GPa can be many times that."}, "notes": ["The remaining notes are on the crystal's structure and ground state.", "r²SCAN puts Cu's and Ag's filled d levels too high, so such a compound's gap is typically 0.8 to 1.5 eV too narrow, and can close."], "caution": "Some of these results are doubtful; see the notes after them.", "structure": {"cell": {"a": 22.576, "b": 9.696, "c": 5.597}, "sites": [["Ag", "4b", 0.25, 0.1911, -0.0206], ["Al", "4a", 0, 0, 0.4062], ["Al", "8c", 0.0248, 0.3333, 0.4048], ["Al", "8c", 0.1064, 0.0832, 0.154], ["Al", "8c", 0.1076, 0.0839, 0.6566], ["Al", "8c", 0.1064, 0.3328, 0.9044], ["Al", "8c", 0.1756, 0.3334, 0.4053], ["O", "4b", 0.25, 0.3244, 0.378], ["O", "8c", 0.0498, 0.1572, 0.4049], ["O", "8c", 0.0498, 0.4212, 0.1408], ["O", "8c", 0.0496, 0.4214, 0.6694], ["O", "8c", 0.0555, 0.1664, 0.9044], ["O", "8c", 0.1412, -0.0001, 0.4048], ["O", "8c", 0.1459, 0.2493, 0.6596], ["O", "8c", 0.1459, 0.0026, 0.9064], ["O", "8c", 0.1453, 0.2484, 0.1504]], "relaxed_in": "r²SCAN", "starting_structure": "a calculated one from the Alexandria database"}, "values": {"gap_slope_with_pressure_meV_per_GPa": null, "gap_slope_with_log_volume_eV": null, "least_direct_gap_slope_with_log_volume_eV": -5.41, "hydrostatic_bulk_modulus_GPa": 161}, "ground_state": {"method": "r²SCAN", "program": "dft", "energy_above_hull_meV_per_atom": 43, "band_gap_eV": 3.64, "magnetic_order": "none"}, "notes_on_the_results": {"notes": ["With 2% less and more volume (steps of 0.02 in ln V), and the shape and atoms relaxed, the pressure changes by +3.34 and −3.11 GPa, which is a bulk modulus of 161 GPa. Each 1% of volume changes a by 0.45%, b by 0.28% and c by 0.27%.", "The r²SCAN gap changes by +82 meV when squeezed and by −92 meV when stretched. Those make no single slope, as the top of the valence bands moves to another k-point when stretched. The squeezed side alone gives a dE/d ln V of −4.12 eV and the stretched side −4.62, and neither counts as a result.", "The least direct gap changes by +105 meV when squeezed and by −111 meV when stretched, so its dE/d ln V is −5.41 eV and its dE/dP is 33.6 meV per GPa.", "The remaining notes are on the crystal's structure and ground state.", "The crystal's relaxation moved far from the starting structure."]}, "run_times": {"this_property": ["r²SCAN relaxation in a fixed cell, 6 runs (58 atoms, 96 k-points): from 65 s (4 steps) to 4.6 min (6 steps) on 16 vCPUs, summing to 15 min.", "r²SCAN single point with band energies, 3 runs (58 atoms, 16 k-points): from 14 s (bands at 31 k-points) to 50 s (bands at 24 k-points) on 16 vCPUs, summing to 94 s.", "Together these used 4.3 vCPU-hours."]}}